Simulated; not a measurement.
{"formula": "Na2Te2O5", "space_group": "C2/c", "property": "point defect", "of": {"defect": "O vacancy", "site": ["O", "8f", 0.2469, 0.252, 0.3654]}, "method": {"name": "DD-RSH-CAM supercell at one k-point, with the atoms held where r²SCAN left them after a search in PBEsol, and corrected for its size", "program": "VASP 6.6.1, with our DFT code for the band gap and the permittivities, and pydefect 0.10.1 for the correction", "known_error": "Seven anion vacancies' levels were 0.2 eV from measured ones on average."}, "notes": ["Charges from +2 to 0 were calculated, in a supercell of 72 atoms whose images lie 9.8 Å apart. There, at one mean-value k-point, away from Γ, VASP relaxed ten defect structures with PBEsol, and then, with r²SCAN, the best at each charge that the defect held. A relaxation stops, often at its first step in the second functional, once it is predicted to gain under 4 meV more in the first or 8 meV in the second, and that gain is counted. One that runs out of steps may have up to 50 meV left. The size correction (after Kumagai and Oba) uses a static permittivity of 6 to 40 by axis. Of three sites it is on the one that is lowest at a charge of +2, by 0.57 and 0.74 eV in PBEsol. Its other charges were started only there, and on another site its levels may differ. Of the five sites that O has, only three were calculated.", "In our tests on nine oxides of Zn, Cd or main-group metals, DD-RSH-CAM's gap was always wider than the measured one, by 0.7 eV on average. So this gap may be too wide, and levels may lie nearer one edge or both than is given.", "The remaining notes are on the crystal's structure and ground state.", "The gap in r²SCAN is typically 20 to 30% too narrow, by our tests."], "caution": "Some of these results are doubtful; see the notes after them.", "structure": {"cell": {"a": 23.513, "b": 4.894, "c": 9.741, "beta": 102.63}, "sites": [["Na", "8f", 0.0511, 0.0174, 0.4111], ["Na", "8f", 0.1709, 0.0068, 0.706], ["Te", "8f", 0.06, 0.4954, 0.1779], ["Te", "8f", 0.1896, 0.4114, 0.4537], ["O", "8f", 0.046, 0.47, 0.861], ["O", "8f", 0.0523, 0.1194, 0.1549], ["O", "8f", 0.1459, 0.4958, 0.248], ["O", "8f", 0.1475, 0.0989, 0.4621], ["O", "8f", 0.2469, 0.252, 0.3654]], "relaxed_in": "r²SCAN", "starting_structure": "a measured one from the Crystallography Open Database"}, "values": {"host_band_gap_eV": 5.4, "stable_charges": [2, 0], "further_charges_may_be_stable": true, "transition_levels": [{"charges": "+2/0", "above_valence_band_eV": 2.73, "below_conduction_band_eV": 2.67}]}, "ground_state": {"method": "r²SCAN", "program": "our DFT code", "energy_above_hull_meV_per_atom": 0, "magnetic_order": "none"}, "notes_on_the_results": {"notes": ["VASP then ran DD-RSH-CAM on three of the defect's structures and on the perfect cell, with the atoms held. Those are the states that were stable in r²SCAN or might become so, and the hybrid hasn't tested any other charge. The valence-band top is the perfect cell's highest level, moved by r²SCAN's step from its k-point to the true top, and the gap of 5.4 eV is DD-RSH-CAM's by our DFT code. These values leave out spin–orbit coupling, which narrows the ground state's gap by 0.04 eV. DD-RSH-CAM's share of exact exchange falls from 100% at short range to 28% at long range, which is the inverse of the crystal's electronic permittivity, and is half way between at 0.4 Å.", "As the Fermi level rises through the gap, the defect's charge goes from +2 to 0. (+2/0) lies 2.73 eV above the valence-band top and 2.67 eV below the conduction-band bottom. It takes more than one electron at once (negative U), and there the charge +1 lies 0.13 eV higher. No negative state was found to be stable in the gap.", "Counting from the valence-band top, the study from r²SCAN's energies, in HSE06's gap of 4.1 eV, has (+2/0) at 1.81 eV. That puts (+2/0) 2.28 eV below HSE06's conduction-band bottom.", "At a charge of +2, its 2 nearest Te (at first 1.91 to 2.20 Å away) move by up to 0.6 Å outwards and 0.1 Å inwards. At a charge of 0, its 2 nearest Te (at first 1.91 to 2.20 Å away) move by up to 0.1 Å outwards and 0.2 Å inwards.", "At a charge of 0, DD-RSH-CAM leaves a force of 1.1 eV/Å, net of any in the perfect cell, on an atom, so that state might gain up to some tenths of an eV by relaxing.", "No run was made at a negative charge, since the search stops where PBEsol shows no level of the defect's own for more electrons, so such a state isn't ruled out."]}, "run_times": {"this_property": ["Our DFT code, r²SCAN DFPT permittivity and Born charges with their ground state (36 atoms, 25 k-points, further k-points of its own for the field's response): 6 s on one H100 GPU.", "Our DFT code, RPA@r²SCAN dielectric matrix at one q-point with its ground state (36 atoms, 3 k-points, 2,281 empty bands, 100 eV screening cutoff): 2.5 min on 16 vCPUs (AMD EPYC).", "Our DFT code, DD-RSH-CAM single point (36 atoms, 10 k-points): 2.6 min on 16 vCPUs (AMD EPYC).", "Our DFT code, DD-RSH-CAM's screened stand-in single point with band energies (36 atoms, 10 k-points, bands at 4 k-points): 4.5 min on 16 vCPUs (Intel Xeon).", "Our DFT code, r²SCAN single point (36 atoms, 25 k-points): 34 s on 4 vCPUs (Intel Xeon Platinum 8259CL).", "Our DFT code, HSE06 single point with band energies (36 atoms, 10 k-points, bands at 4 k-points): 4.7 min on 16 vCPUs (Intel Xeon).", "Our DFT code, r²SCAN single point with band energies (36 atoms, 36 k-points, bands at 4 k-points): 36 s on 4 vCPUs (Intel Xeon 6975P-C).", "Our DFT code, r²SCAN DFPT Γ-point phonons, permittivity and Born charges with their ground state (36 atoms, 25 k-points, further k-points of its own for the field's response): 8 s on one H100 GPU.", "pydefect, finite-size charge corrections, 10 runs: 2 to 3 s each on 4 vCPUs (AMD EPYC), summing to 25 s.", "Its runs, timed or not, include those on the perfect crystal, and the semilocal search for the defect's structures."]}}